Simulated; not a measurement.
{"formula": "Al2Ge2O7", "space_group": "C2/c", "property": "Bader charges", "method": {"name": "r²SCAN, with Bader's analysis of the density", "program": "our DFT code", "known_error": "In our tests on over 100 crystals, our DFT code's and VASP's mean charges of an element differed by 0.01 e in the median, and by about 0.3 e at most, in perchlorates, where our DFT code's match a calculation with all the electrons."}, "notes": ["Sites are numbered by element in the order of the structure's list, and are given only where an element's atoms differ by 0.05 e or more.", "A Bader charge is not an oxidation state: in a salt it's usually smaller, and in an alloy it also counts how the atoms share the space.", "Our own script averages the atoms' charges, and gives any maximum of the density on a bond between two like atoms of a non-metal or metalloid to those atoms.", "The remaining notes are on the crystal's structure and ground state.", "The gap in r²SCAN is typically 20 to 30% too narrow, by our tests."], "values": {"mean_charges_e": {"Al": 2.59, "Ge": 2.55, "O": -1.47}, "charges_of_unlike_sites_e": {"O1": -1.3, "O2": -1.53, "O3": -1.51, "O4": -1.45}, "mean_basin_volumes_Å3": {"Al": 3.4, "Ge": 7.3, "O": 14.9}}, "structure": {"cell": {"a": 7.159, "b": 7.741, "c": 9.715, "beta": 110.49}, "sites": [["Al", "8f", 0.1707, 0.0769, 0.4788], ["Ge", "8f", 0.2407, 0.2517, 0.7946], ["O", "4e", 0, 0.6659, 0.25], ["O", "8f", 0.1008, 0.0831, 0.1026], ["O", "8f", 0.2111, 0.2723, 0.3714], ["O", "8f", 0.2133, 0.4313, 0.1014]], "relaxed_in": "r²SCAN", "starting_structure": "a measured one from the Crystallography Open Database"}, "ground_state": {"method": "r²SCAN", "program": "our DFT code", "energy_above_hull_meV_per_atom": 28, "magnetic_order": "none"}, "run_times": {"this_property": ["Our DFT code, r²SCAN single point with Bader charges (22 atoms, 144 k-points): 15 s on 16 vCPUs (Intel Xeon)."]}}